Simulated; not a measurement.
{"formula": "Cd2Zn2TeSe3", "space_group": "C2", "property": "vacancy", "of": {"defect": "Zn vacancy", "charge": 0}, "method": {"name": "r²SCAN+rVV10 supercell, relaxed in a fixed cell", "program": "dft", "known_error": "In 25 pure metals the vacancy's energy was 0.3 eV from the measured one on average and up to 1.1 eV off, and five vacancies other than O's in compounds with a gap were 0.2 to 1.1 eV too low; no alloy or metallic compound was checked, and of magnetic compounds only two oxides, whose O vacancies were 0.3 and 0.9 eV too high."}, "notes": ["It is in a supercell of 64 atoms that repeats every 12.0 Å.", "In the compound the chemical potential of Zn is at most its element's, and wherever it is lower, the vacancy costs less by as much.", "Only the neutral defect was calculated, though in a crystal with a gap a charged one may cost less.", "The values leave out spin–orbit coupling.", "The remaining notes are on the crystal's structure and ground state.", "The gap in r²SCAN+rVV10 is typically 20 to 30% too narrow, by our tests.", "With spin–orbit coupling a gap in r²SCAN+rVV10 is usually too narrow, so it needn't be nearer the real one than the gap without."], "caution": "Some of these results are doubtful; see the notes after them.", "structure": {"cell": {"a": 13.194, "b": 6.001, "c": 6.009, "beta": 116.52}, "sites": [["Cd", "4c", 0.1294, 0, 0.869], ["Zn", "4c", 0.1299, 0.5229, 0.3917], ["Te", "2a", 0, 0.2897, 0], ["Se", "2b", 0, 0.7364, 0.5], ["Se", "4c", 0.2499, 0.2645, 0.7224]], "relaxed_in": "r²SCAN+rVV10", "starting_structure": "a calculated one from the Open Quantum Materials Database"}, "values": {"formation_energy_with_its_atom_put_in_its_element_eV": 3.27, "element_as": "hcp Zn (space group P6_3/mmc)", "change_of_net_moment_muB": 0.0}, "ground_state": {"method": "r²SCAN+rVV10", "program": "dft", "energy_above_hull_meV_per_atom": 25, "magnetic_order": "none"}, "notes_on_the_results": {"notes": ["With no atom moved, it would take 3.60 eV in a run without spin, and perhaps far less with spin.", "Relaxing moves the nearest atoms: 3 Se by 0.09 to 0.71 Å inwards; 1 Te by 0.24 Å inwards. The distances that shorten by 0.4 Å or more, to under 3.6 Å, are 1 Se–Te from 4.11 to 2.63 Å and 2 Se–Se from 4.05 to 3.56 Å. One further Zn atom moves by 0.7 Å.", "The crystal's gap in r²SCAN+rVV10 is 1.27 eV, and the vacancy leaves no level deep in it, and no free electrons or holes. Its empty levels lie down to about 0.1 eV under the conduction band.", "A learned potential (PET-OMat) gave DFT its first guess, and found no other low minimum by pushing the atoms around this vacancy. Four further starting structures for DFT had a new bond between two of the vacancy's anions. One of those gave the lowest form. Also relaxed: the same site from its first guess, 0.01 eV higher (its largest move is Te's 0.27 Å and its shortest new contact is Se–Te at 3.54 Å); the same site from a starting structure with bonded anions, 0.04 eV higher (its largest move is Te's 0.92 Å and its shortest new contact is Se–Te at 2.63 Å); the same site from a starting structure with bonded anions, 0.58 eV higher (its largest move is Se's 0.81 Å and its shortest new contact is Se–Se at 2.43 Å)."]}, "run_times": {"this_property": ["The learned potential PET-OMat, relaxations of a supercell with a vacancy (63 atoms, 1 defect position): 31 s on 16 vCPUs (AMD EPYC).", "r²SCAN+rVV10 relaxation in a fixed cell, 4 runs (5 k-points): from 43 s (63 atoms, 5 steps) to 96 s (63 atoms, spin-polarised, 5 steps) on 16 vCPUs, summing to 4.9 min.", "r²SCAN+rVV10 relaxation in a fixed cell, 3 runs (63 atoms, 5 k-points): from 7 s (8 steps) to 7 s (9 steps) on one H100 GPU, summing to 22 s.", "r²SCAN+rVV10 single point, 4 runs (63 atoms): from 5 s (12 k-points) to 5 s (5 k-points, spin-polarised) on one H100 GPU, summing to 20 s.", "r²SCAN+rVV10 single point, 10 runs: from 16 s (8 atoms, 40 k-points) to 7.5 min (63 atoms, 5 k-points, spin-polarised) on 4 vCPUs, summing to 27 min.", "r²SCAN+rVV10 single point, 3 runs (63 atoms): from 62 s (5 k-points, spin-polarised) to 2.6 min (12 k-points, spin-polarised) on 16 vCPUs, summing to 4.7 min.", "Together these used 4.5 vCPU-hours and 42 s of an H100.", "Its runs, timed or not, include those on the perfect crystal, but not any shared ones behind its element's energy."]}}